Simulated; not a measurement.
{"material": "amorphous Zr₀.₈Si₀.₂O₂ on monolayer WS₂", "family": "amorphous insulators on monolayer channels", "design": {"channel": "WS2", "host": "Zr", "guest": "Si", "share": 0.2, "nitrogen": 0}, "what": "one periodic stack of amorphous Zr₀.₈Si₀.₂O₂ and monolayer WS₂, with two interfaces", "formula": "W12Zr32H8O84S24Si8", "method": "A stack is periodic, with one perfect trigonal prismatic sheet of 12 formula units between the two faces of a film of the insulator. The film was melted and quenched alone by the learned potential PET-MAD, with every mass set to 25 u, and four hydrogens on each face, which extra anions balance (two H₂O in an oxide). Restraints kept it within 21 Å, the anions apart, and each hydrogen on an anion near its face. That potential, with D3's dispersion, laid the sheet on the film and set the stack's height. Then r²SCAN+rVV10 relaxed its atoms for up to about eight steps at Γ, and r²SCAN at one other k-point lined up the sheet and the film's middle by the potentials at their atoms. The insulator's edges are medians over 6 cells of the glass alone, which PET-MAD quenched and r²SCAN relaxed. They are from PBE0 with 1/ε∞ of exact exchange, in one snapshot of PET-MAD's zero-point and 300 K vibrations. The sheet is cut from the 2H crystal, as r²SCAN+rVV10 relaxes that. Its edges are the free sheet's in HSE06, each moved as spin–orbit coupling moves r²SCAN's. The code is our DFT code, but for the crystal, the spin–orbit shifts and the glass's ε∞, which are VASP's.", "check_against_measurements": {"summary": "This method failed its check, against 20 barriers for holes by photoemission on MoS₂ and WS₂ of one or more layers. A change of insulator was 1.31 eV off (root mean square), where 0.5 was allowed and predicting no change gives 1.28. The values were 1.0 eV off, and the worst, one each of TiO₂ and ZnO, 2.5 eV. Three changes of channel on silica were 0.95 eV off, against 0.57. Six conduction edges by internal photoemission were from 0.4 eV too low to 1.4 eV too high. These figures are from before hydrogen was tethered to the anions in the melt. The channel's gap, which the barrier for electrons subtracts, is unchecked, as are the density, the permittivity and the bonds.", "properties": {}}, "caveats": ["The barriers rest on the dipoles of the film's faces, which the potential and the assumed amount of hydrogen set, and the standard errors leave that out. The potential feels no long-range field, and nothing keeps a film unpolarised. So a stack's barriers are for the film's middle, between faces whose own can differ by 2 eV. An insulator that is grown on a sheet may meet it quite differently, and its screening of the sheet's gap isn't included.", "A stack has a gap if r²SCAN gives it over 0.3 eV at its one k-point. The others are averaged in, and the mean is unsound if they are the majority.", "By our own rule, a cell is partly crystallised if its cations' strongest Bragg peak is over half a perfect crystal's. Glassy ones have 0.15 to 0.4 of it, and some lie between.", "The hybrid's gaps of these glasses can miss those of real films by about 2 eV either way. Silica's is 9.9 eV against a measured 8.9 (Afanas'ev and Stesmans, 2000).", "The quick quench leaves defects in some films, such as molecules of water, or silicon with under four anions."], "against_photoemission": "This very pair wasn't compared. In the check's ZrO₂ on monolayer WS₂, the barrier for holes is 0.57 eV below one group's measured value. This design may miss by another amount.", "this_stack": {"electron_barrier_ev": 1.366, "hole_barrier_ev": 2.646, "r2scan_gap_at_one_k_point_ev": 2.491}, "mean_of_all_stacks": {"electron_barrier_ev": 1.439, "hole_barrier_ev": 2.573, "percent_with_a_gap": 100.0}, "partly_crystallised": false, "strongest_bragg_peak_of_the_cations": 0.229, "closest_pair_across_without_hydrogen": {"atoms": "S–O", "angstrom": 2.95}, "hydrogens_on_no_anion": 0, "quench_ps": 13.8, "structure_from_learned_potential": {"lattice_angstrom": [[10.97, 0.0, 0.0], [-5.485, 9.5, 0.0], [0.0, 0.0, 26.846]], "sites_fractional": [["W", 0.1478, 0.6659, 0.0579], ["S", 0.8149, 0.3332, 0.0007], ["S", 0.8155, 0.3333, 0.1166], ["W", 0.3149, 0.0001, 0.0581], ["S", 0.9806, 0.6658, 0.0002], ["S", 0.9824, 0.6665, 0.1165], ["W", 0.1481, 0.1664, 0.0587], ["S", 0.8145, 0.8323, 0.0007], ["S", 0.8157, 0.8338, 0.1171], ["W", 0.3151, 0.4995, 0.0588], ["S", 0.9821, 0.1662, 0.0003], ["S", 0.9815, 0.1666, 0.1166], ["W", 0.4817, 0.8328, 0.0583], ["S", 0.1489, 0.4993, 0.0003], ["S", 0.1483, 0.5007, 0.1165], ["W", 0.4822, 0.3334, 0.059], ["S", 0.1484, 0.0003, 0.0003], ["S", 0.149, 0.0002, 0.1166], ["W", 0.6484, 0.6664, 0.0593], ["S", 0.3157, 0.3329, 0.0008], ["S", 0.3148, 0.3328, 0.117], ["W", 0.8152, 0.9996, 0.0586], ["S", 0.4823, 0.666, 0.0006], ["S", 0.4811, 0.667, 0.1169], ["W", 0.6484, 0.1665, 0.0587], ["S", 0.3157, 0.8334, 0.9998], ["S", 0.3133, 0.833, 0.1152], ["W", 0.8148, 0.4998, 0.0588], ["S", 0.4824, 0.1674, 0.0005], ["S", 0.4814, 0.1657, 0.1167], ["W", 0.9816, 0.833, 0.0586], ["S", 0.6481, 0.5002, 0.0011], ["S", 0.6486, 0.4994, 0.1173], ["W", 0.9821, 0.3329, 0.0585], ["S", 0.6484, 0.0, 0.0004], ["S", 0.6483, 1.0, 0.1165], ["O", 0.4494, 0.7945, 0.5538], ["O", 0.8027, 0.1081, 0.5378], ["O", 0.2455, 0.4188, 0.6412], ["O", 0.0464, 0.147, 0.5906], ["O", 0.3024, 0.1998, 0.3336], ["O", 0.8914, 0.5076, 0.4695], ["Zr", 0.2004, 0.8549, 0.4202], ["Zr", 0.4555, 0.4783, 0.6286], ["Zr", 0.9206, 0.9073, 0.352], ["Zr", 0.8958, 0.3821, 0.6734], ["Zr", 0.2008, 0.1672, 0.4025], ["O", 0.6165, 0.5762, 0.6779], ["O", 0.6751, 0.2269, 0.6647], ["Si", 0.7189, 0.5373, 0.7102], ["O", 0.0719, 0.8504, 0.4732], ["O", 0.3639, 0.7907, 0.7165], ["Zr", 0.0308, 0.9485, 0.5914], ["O", 0.8838, 0.3473, 0.5995], ["O", 0.1112, 0.5756, 0.6524], ["O", 0.1231, 0.6118, 0.7588], ["O", 0.6424, 0.356, 0.9035], ["Zr", 0.0707, 0.5376, 0.3261], ["O", 0.7936, 0.1245, 0.3032], ["Zr", 0.0996, 0.2224, 0.663], ["Zr", 0.2401, 0.1335, 0.7445], ["Zr", 0.6573, 0.3911, 0.8316], ["O", 0.2435, 0.3746, 0.5212], ["Zr", 0.3644, 0.8731, 0.2713], ["Zr", 0.3599, 0.4292, 0.7954], ["O", 0.0435, 0.4305, 0.5215], ["O", 0.7895, 0.6953, 0.3618], ["O", 0.2901, 0.2231, 0.8094], ["O", 0.8996, 0.8558, 0.6472], ["Zr", 0.7416, 0.0843, 0.4637], ["O", 0.4586, 0.3616, 0.4895], ["O", 0.8448, 0.5007, 0.3152], ["Si", 0.3014, 0.4937, 0.3702], ["O", 0.9582, 0.9913, 0.2803], ["O", 0.4273, 0.6735, 0.6465], ["Si", 0.4084, 0.4678, 0.5091], ["O", 0.1004, 0.9471, 0.381], ["O", 0.6496, 0.3491, 0.4055], ["O", 0.7008, 0.5827, 0.4475], ["O", 0.4093, 0.9184, 0.4394], ["O", 0.0817, 0.1007, 0.4746], ["O", 0.0357, 0.7089, 0.5886], ["O", 0.1868, 0.704, 0.2851], ["O", 0.5561, 0.1865, 0.809], ["Zr", 0.8421, 0.102, 0.7412], ["O", 0.1105, 0.8036, 0.6838], ["O", 0.8778, 0.1586, 0.6666], ["O", 0.6187, 0.8654, 0.4569], ["O", 0.8696, 0.458, 0.8288], ["O", 0.0187, 0.1298, 0.3625], ["O", 0.5428, 0.4864, 0.8279], ["Zr", 0.5926, 0.1829, 0.7347], ["O", 0.0469, 0.6728, 0.3849], ["O", 0.6299, 0.3922, 0.7431], ["Si", 0.9784, 0.9262, 0.4769], ["O", 0.5329, 0.9113, 0.3088], ["O", 0.6301, 0.1809, 0.4739], ["O", 0.9328, 0.1953, 0.8108], ["Si", 0.6773, 0.9959, 0.338], ["O", 0.6225, 0.0068, 0.741], ["O", 0.8308, 0.5194, 0.6757], ["O", 0.024, 0.089, 0.7323], ["Zr", 0.6474, 0.3895, 0.4829], ["O", 0.5273, 0.0936, 0.5834], ["O", 0.4693, 0.5971, 0.3685], ["Zr", 0.2203, 0.818, 0.75], ["O", 0.1978, 0.6821, 0.4719], ["O", 0.4281, 0.8336, 0.2084], ["Zr", 0.0032, 0.4176, 0.795], ["O", 0.8616, 0.8874, 0.4335], ["Zr", 0.2514, 0.5525, 0.7025], ["O", 0.3473, 0.9447, 0.8156], ["Si", 0.1365, 0.7288, 0.6355], ["O", 0.221, 0.5798, 0.3876], ["O", 0.8178, 0.6682, 0.7465], ["O", 0.3074, 0.8314, 0.6235], ["O", 0.4448, 0.5986, 0.4703], ["O", 0.9323, 0.4039, 0.3828], ["O", 0.2554, 0.3694, 0.4109], ["O", 0.3819, 0.0738, 0.7127], ["O", 0.7199, 0.884, 0.3572], ["O", 0.7637, 0.8843, 0.7341], ["O", 0.9676, 0.3698, 0.2769], ["O", 0.2276, 0.0056, 0.5761], ["Zr", 0.7115, 0.1301, 0.6023], ["O", 0.6794, 0.2807, 0.2262], ["Zr", 0.9388, 0.8581, 0.7173], ["Zr", 0.374, 0.0938, 0.6254], ["O", 0.82, 0.286, 0.747], ["O", 0.1935, 0.445, 0.8176], ["Zr", 0.5133, 0.1307, 0.4041], ["O", 0.1995, 0.422, 0.32], ["O", 0.177, 0.0888, 0.6629], ["O", 0.1079, 0.2185, 0.229], ["O", 0.2884, 0.3345, 0.7238], ["O", 0.3446, 0.9777, 0.3491], ["O", 0.9435, 0.2398, 0.4555], ["O", 0.4941, 0.5425, 0.5603], ["O", 0.1128, 0.9225, 0.7663], ["O", 0.439, 0.2947, 0.6243], ["Zr", 0.0269, 0.2223, 0.2946], ["Zr", 0.8273, 0.5454, 0.3904], ["Zr", 0.9325, 0.517, 0.549], ["O", 0.6699, 0.0794, 0.3878], ["O", 0.5492, 0.206, 0.3241], ["Zr", 0.0403, 0.2382, 0.5226], ["Zr", 0.6403, 0.7099, 0.4151], ["O", 0.4332, 0.6142, 0.7451], ["O", 0.3312, 0.1041, 0.4313], ["Si", 0.3755, 0.1153, 0.3129], ["Zr", 0.7553, 0.3012, 0.2929], ["Zr", 0.0521, 0.4758, 0.4439], ["O", 0.9093, 0.893, 0.532], ["Zr", 0.562, 0.8066, 0.7107], ["O", 0.7329, 0.4447, 0.5503], ["O", 0.5911, 0.9235, 0.6389], ["Si", 0.4422, 0.8074, 0.6122], ["O", 0.3499, 0.0494, 0.2577], ["Zr", 0.4068, 0.7647, 0.4818], ["O", 0.0632, 0.3717, 0.7155], ["H", 0.9869, 0.9799, 0.2477], ["H", 0.5821, 0.229, 0.2163], ["H", 0.5178, 0.8653, 0.1929], ["H", 0.1632, 0.3028, 0.21], ["H", 0.2901, 0.9577, 0.84], ["H", 0.4414, 0.0467, 0.8152], ["H", 0.0107, 0.1864, 0.8231], ["H", 0.7074, 0.3404, 0.9227]]}, "structure_after_r2scan": {"lattice_angstrom": [[10.97, 0.0, 0.0], [-5.485, 9.5, 0.0], [0.0, 0.0, 26.846]], "sites_fractional": [["W", 0.135, 0.6785, 0.0571], ["S", 0.803, 0.3457, 0.9998], ["S", 0.8032, 0.346, 0.1159], ["W", 0.3016, 0.0119, 0.0575], ["S", 0.9681, 0.6786, 0.999], ["S", 0.969, 0.6789, 0.116], ["W", 0.1354, 0.1786, 0.0577], ["S", 0.8019, 0.8451, 0.9992], ["S", 0.8024, 0.8459, 0.1161], ["W", 0.3023, 0.5123, 0.0575], ["S", 0.9692, 0.1786, 0.999], ["S", 0.9687, 0.1787, 0.1161], ["W", 0.4683, 0.8454, 0.0575], ["S", 0.1359, 0.5119, 0.9989], ["S", 0.1356, 0.5125, 0.116], ["W", 0.4692, 0.3457, 0.0578], ["S", 0.1353, 0.0122, 0.9991], ["S", 0.1353, 0.012, 0.1162], ["W", 0.6354, 0.6787, 0.0578], ["S", 0.3027, 0.3455, 0.9992], ["S", 0.302, 0.3456, 0.1161], ["W", 0.8025, 0.0124, 0.0574], ["S", 0.4691, 0.6788, 0.9991], ["S", 0.4686, 0.679, 0.116], ["W", 0.6354, 0.1789, 0.0579], ["S", 0.3019, 0.8456, 0.9988], ["S", 0.3004, 0.8448, 0.1154], ["W", 0.8019, 0.5125, 0.0577], ["S", 0.4685, 0.1788, 0.9995], ["S", 0.4684, 0.1782, 0.1163], ["W", 0.9688, 0.8455, 0.0575], ["S", 0.6351, 0.5125, 0.9993], ["S", 0.6357, 0.5123, 0.1164], ["W", 0.9696, 0.3453, 0.0576], ["S", 0.6355, 0.0125, 0.9992], ["S", 0.6359, 0.0121, 0.1158], ["O", 0.4526, 0.7873, 0.5535], ["O", 0.8043, 0.1011, 0.5385], ["O", 0.2494, 0.4155, 0.6414], ["O", 0.0472, 0.1388, 0.5915], ["O", 0.3036, 0.2023, 0.3358], ["O", 0.8996, 0.4975, 0.4678], ["Zr", 0.1995, 0.85, 0.4179], ["Zr", 0.4607, 0.4754, 0.6295], ["Zr", 0.9192, 0.9032, 0.3523], ["Zr", 0.9046, 0.3833, 0.6728], ["Zr", 0.1991, 0.1663, 0.4035], ["O", 0.6234, 0.5738, 0.6778], ["O", 0.6837, 0.2291, 0.6648], ["Si", 0.7266, 0.5374, 0.7105], ["O", 0.0694, 0.8386, 0.472], ["O", 0.3711, 0.7901, 0.7169], ["Zr", 0.0329, 0.9409, 0.5922], ["O", 0.8945, 0.346, 0.5993], ["O", 0.1203, 0.5745, 0.6532], ["O", 0.1289, 0.6111, 0.758], ["O", 0.6441, 0.3525, 0.9032], ["Zr", 0.0732, 0.5381, 0.3236], ["O", 0.7875, 0.1155, 0.3039], ["Zr", 0.1041, 0.2202, 0.663], ["Zr", 0.2471, 0.1344, 0.7444], ["Zr", 0.6654, 0.3918, 0.8322], ["O", 0.2489, 0.3596, 0.5233], ["Zr", 0.363, 0.8755, 0.2712], ["Zr", 0.3708, 0.4312, 0.7958], ["O", 0.0511, 0.4202, 0.5204], ["O", 0.7913, 0.6913, 0.3631], ["O", 0.3034, 0.2251, 0.8087], ["O", 0.9023, 0.8493, 0.6481], ["Zr", 0.741, 0.0743, 0.4645], ["O", 0.468, 0.3599, 0.4885], ["O", 0.8454, 0.4947, 0.316], ["Si", 0.2978, 0.4896, 0.3697], ["O", 0.9544, 0.9835, 0.2808], ["O", 0.4336, 0.6715, 0.6472], ["Si", 0.4125, 0.4602, 0.5102], ["O", 0.1008, 0.9495, 0.3827], ["O", 0.6578, 0.3444, 0.4057], ["O", 0.7087, 0.5786, 0.4483], ["O", 0.4048, 0.9117, 0.4396], ["O", 0.0838, 0.0919, 0.4752], ["O", 0.0439, 0.7048, 0.5882], ["O", 0.1855, 0.7007, 0.2805], ["O", 0.5669, 0.1877, 0.8087], ["Zr", 0.8495, 0.1043, 0.742], ["O", 0.1192, 0.8039, 0.683], ["O", 0.8824, 0.1568, 0.6669], ["O", 0.6151, 0.8554, 0.4558], ["O", 0.8781, 0.4606, 0.8288], ["O", 0.0163, 0.1256, 0.3628], ["O", 0.5537, 0.4903, 0.828], ["Zr", 0.5996, 0.1845, 0.7348], ["O", 0.0502, 0.6759, 0.3799], ["O", 0.6363, 0.3927, 0.7432], ["Si", 0.9789, 0.9176, 0.477], ["O", 0.5239, 0.9011, 0.3119], ["O", 0.6305, 0.1734, 0.4743], ["O", 0.9382, 0.1969, 0.8117], ["Si", 0.672, 0.9868, 0.339], ["O", 0.6297, 0.0089, 0.7401], ["O", 0.8398, 0.5198, 0.6766], ["O", 0.0315, 0.0916, 0.7328], ["Zr", 0.6573, 0.3856, 0.4831], ["O", 0.5333, 0.0909, 0.5847], ["O", 0.4672, 0.5788, 0.3706], ["Zr", 0.2272, 0.8185, 0.7494], ["O", 0.1958, 0.666, 0.4711], ["O", 0.4434, 0.8546, 0.2095], ["Zr", 0.0107, 0.4191, 0.7953], ["O", 0.8605, 0.8831, 0.4346], ["Zr", 0.2583, 0.5491, 0.7037], ["O", 0.3539, 0.9438, 0.8159], ["Si", 0.1441, 0.7263, 0.6354], ["O", 0.228, 0.5881, 0.3837], ["O", 0.8244, 0.669, 0.7469], ["O", 0.3148, 0.8289, 0.6235], ["O", 0.4435, 0.5899, 0.4717], ["O", 0.9414, 0.4007, 0.3817], ["O", 0.2286, 0.3683, 0.4135], ["O", 0.3877, 0.0716, 0.7126], ["O", 0.7174, 0.8758, 0.3574], ["O", 0.771, 0.8865, 0.7348], ["O", 0.965, 0.3629, 0.2769], ["O", 0.2306, 0.9997, 0.5774], ["Zr", 0.719, 0.1294, 0.6034], ["O", 0.6738, 0.2745, 0.2279], ["Zr", 0.9439, 0.8589, 0.7182], ["Zr", 0.3785, 0.0901, 0.6259], ["O", 0.8273, 0.2874, 0.747], ["O", 0.2025, 0.446, 0.8162], ["Zr", 0.5134, 0.1264, 0.4052], ["O", 0.1989, 0.4165, 0.3195], ["O", 0.1811, 0.0856, 0.6639], ["O", 0.1114, 0.2128, 0.2312], ["O", 0.2973, 0.3378, 0.7239], ["O", 0.3395, 0.9745, 0.3492], ["O", 0.942, 0.2266, 0.4558], ["O", 0.5, 0.5362, 0.5609], ["O", 0.1202, 0.9236, 0.7657], ["O", 0.4429, 0.291, 0.6254], ["Zr", 0.0241, 0.2171, 0.2948], ["Zr", 0.834, 0.5423, 0.391], ["Zr", 0.9467, 0.5158, 0.5457], ["O", 0.668, 0.0713, 0.389], ["O", 0.5475, 0.2015, 0.3261], ["Zr", 0.0431, 0.2287, 0.5233], ["Zr", 0.6411, 0.7008, 0.4155], ["O", 0.4416, 0.6146, 0.7453], ["O", 0.3332, 0.1056, 0.4311], ["Si", 0.3745, 0.1158, 0.3142], ["Zr", 0.754, 0.2954, 0.2934], ["Zr", 0.0626, 0.4587, 0.4412], ["O", 0.9119, 0.8847, 0.5326], ["Zr", 0.5685, 0.8081, 0.7108], ["O", 0.7465, 0.4406, 0.5498], ["O", 0.5971, 0.9211, 0.6386], ["Si", 0.4486, 0.8035, 0.6119], ["O", 0.3463, 0.0514, 0.2588], ["Zr", 0.4044, 0.7569, 0.4814], ["O", 0.0682, 0.3687, 0.7161], ["H", 0.9898, 0.978, 0.2486], ["H", 0.5778, 0.2238, 0.2164], ["H", 0.5344, 0.8735, 0.1986], ["H", 0.1703, 0.2954, 0.2118], ["H", 0.2971, 0.9558, 0.8408], ["H", 0.4477, 0.0434, 0.8159], ["H", 0.0123, 0.185, 0.826], ["H", 0.6834, 0.308, 0.9234]]}, "definitions": "The barrier for holes is the channel's valence edge less the insulator's, and that for electrons is the insulator's conduction edge less the channel's. By our own rule, the glass's valence edge passes over one filled level for every 20 anions, which in oxides usually puts it 0.2 to 0.7 eV under the highest, and with nitrogen can put it further. Its conduction edge passes over up to as many empty levels that are spread over fewer than ten atoms.", "run_times": ["r²SCAN and HSE06 on the channel in our DFT code, 2 runs (3 to 12 atoms): 22 to 28 s each on 16 vCPUs (AMD EPYC, Intel Xeon).", "melt, quench and vibrations of the glass with PET-MAD, 6 runs (105 atoms): 1,976 to 2,163 s each on 4 vCPUs (AMD EPYC).", "r²SCAN relaxation of the glass in our DFT code, 6 runs (105 atoms): 172 to 545 s each on 16 vCPUs (AMD EPYC, Intel Xeon).", "levels of the glass in our DFT code, once with HSE06 and twice with dielectric-dependent PBE0, 6 runs (105 atoms): 219 to 463 s each on 16 vCPUs (AMD EPYC, Intel Xeon).", "melt and quench of the film with PET-MAD, 16 runs (132 atoms): 818 to 2,270 s each on 4 vCPUs (AMD EPYC, Intel Xeon).", "relaxation of the sheet on the film with PET-MAD and D3, 16 runs (168 atoms): 542 to 811 s each on 4 vCPUs (AMD EPYC).", "r²SCAN+rVV10 relaxation of the stack in our DFT code, 16 runs (168 atoms): 67 to 172 s each on 16 vCPUs (AMD EPYC, Intel Xeon)."]}